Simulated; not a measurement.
{"material": "amorphous SiO₂/largely crystalline HfO₂ with an oxide layer of 50% W and 50% Zr, at 10.9×10¹⁴ cations/cm²", "family": "thinner and thicker dipole layers between amorphous silica and largely crystalline hafnia", "design": {"dopant": "Zr", "codopant": "W", "share": 50, "cations": 12}, "added_cations_1e14_per_cm2": {"W": 5.44, "Zr": 5.44}, "method": "Learned potentials made this structure. NEP89 quenched the two films, and PET-MAD relaxed them, and then, with every mass set to 25 u, melted the middle of the stack at 5000 K, held it at 3200 K for 4.5 ps, cooled it to 1400 K in 9 ps and then to 100 K, and relaxed it. r²SCAN at 500 eV (PAW, Γ point, dipole correction) then relaxed it for up to 12 steps, towards 0.12 eV/Å. Atoms tagged 0 stayed where the potentials put them, and those tagged 2 moved as one body. The undoped stacks' and crystalline oxides' values were calculated beforehand in the DFT code, with the same PAW files. A threshold shift is the vacuum step of a blank, which is the same stack with a layer of HfO₂, less this stack's. The blank's layer has as many cations as this one. What HSE06 adds to the blank is taken from a blank with eight. No cell was tested for whether bonds still join the silica to the hafnia.", "check_against_measurements": "At this dose the method failed its check. With La, Al and Y, mean shifts from the blank were 0.37 V off, where predicting no shift gives 0.29, though the three came out in the measured order. From the stack with no layer, which wasn't the check's zero, they were 0.20 V off. The measured values were interpolated or scaled from other doses, and the other elements and quantities are unchecked at this one. No measured shift was compared for W. No measured shift was compared for Zr.", "limits": "There is no silicon channel, gate metal or fixed charge, and the layer was put at the interface by hand. The potentials have no explicit long-range electrostatics. PET-MAD's energies favour large dipoles more than r²SCAN's do, so it probably exaggerates differences between layers. The slab's free faces can set its gap. The melt's height is fixed by an assumed volume for each oxide, which the added thickness mostly repeats.", "note": "This is one small glass. Its step scatters from glass to glass by 0.6 to 1.2 V, depending on the layer, so only the mean of many is a prediction. A state's shares are as the DFT code divides it among the atoms, and another division would give other shares.", "zero_of_the_shifts": "The blank only adds HfO₂ to HfO₂, which should shift nothing, yet its vacuum step lies 0.41 ± 0.05 V from that of the stack with no layer, for an unknown cause. So the zero of these shifts is unsure by about that much, and those from the blank were mostly more negative than the measured ones. This layer's mean shift is negative from the blank and positive from the stack with no layer, so the calculation doesn't show which way it moves a threshold.", "threshold_shift_of_all_cells_V": {"mean": -0.16, "standard_error": 0.068, "cells": 128, "mean_from_the_stack_with_no_layer": 0.25}, "r2SCAN": {"vacuum_step_hafnia_less_silica_eV": -0.719, "slab_gap_eV": 2.877, "highest_filled_state_shares": {"O": 0.95, "Si": 0.0, "Hf": 0.05, "W": 0.0, "Zr": 0.0}, "lowest_empty_state_shares": {"O": 0.38, "Si": 0.0, "Hf": 0.01, "W": 0.52, "Zr": 0.08}, "threshold_shift_V": -1.085, "largest_force_left_eV_per_angstrom": 0.247, "dopants": {"W": {"effective_coordination_number": 4.43, "oxygen_bond_angstrom": 1.82, "share_of_its_oxygens_on_Si": 0.04, "share_of_its_oxygens_on_Hf": 0.27}, "Zr": {"effective_coordination_number": 4.56, "oxygen_bond_angstrom": 2.025, "share_of_its_oxygens_on_Si": 0.24, "share_of_its_oxygens_on_Hf": 0.31}}, "Si_O_Si_bridges": 42, "oxygens_on_one_Si": 12, "O_O_bonds": 0}, "structure_from_the_learned_potentials": {"cell_angstrom": [10.5, 10.5, 32.0], "elements": "O O Si O O O O O O Si Si O Si Si Si O O O Si O O O Si O O O Si Si O O Si O O O Si O Si O O Si O O O O O Si O Si O Si Si O O Si Si Si O O O O O Si O O O O Si Si O O O O Hf Hf O Hf O O Hf O Hf O O Hf Hf O Hf O Hf O O O O O O Hf O O O O O Hf O Hf O O Hf Hf O O Hf O O O O O O O O O Hf O O O O Hf O O Hf Hf Hf O O Hf O Hf Hf O O O O O Hf O O W Zr O O O O O O O Zr O O O W O O Zr W Zr W Zr O O O O O O O O W O W O O O O Zr O O O O", "tags": "100001000111110101000100000111101001000111011101100111001001000100101010111212121111222121222211111122111121212122212122121122121111222222221122111111111111111111111111111111111111111111", "positions_angstrom": [[5.444, 4.271, 10.336], [2.27, 1.735, 8.534], [4.449, 5.534, 6.337], [8.019, 7.15, 5.344], [8.524, 3.012, 6.569], [10.116, 5.218, 10.581], [5.318, 6.712, 5.596], [0.569, 9.319, 8.784], [6.514, 10.289, 7.834], [2.729, 0.746, 9.748], [2.942, 6.18, 11.262], [5.902, 8.667, 9.934], [0.388, 1.237, 11.732], [9.899, 7.339, 21.812], [6.81, 8.898, 8.652], [6.3, 9.871, 13.074], [5.598, 1.404, 5.972], [8.333, 9.043, 9.281], [6.651, 0.181, 6.236], [6.735, 7.722, 7.542], [9.37, 0.597, 7.988], [3.043, 8.401, 22.484], [8.494, 4.187, 7.681], [1.124, 5.967, 8.46], [9.398, 8.479, 7.035], [2.342, 7.92, 7.313], [1.857, 1.486, 6.947], [9.485, 3.727, 10.352], [3.931, 1.375, 10.63], [8.331, 6.063, 13.295], [6.45, 3.761, 11.519], [7.057, 4.287, 8.382], [3.45, 3.06, 12.822], [2.818, 5.676, 6.243], [5.484, 4.293, 8.726], [9.882, 10.132, 16.129], [4.62, 2.615, 6.469], [8.17, 0.663, 5.8], [8.886, 5.684, 7.265], [5.183, 7.898, 11.136], [4.256, 6.739, 10.523], [5.031, 0.304, 17.813], [1.88, 10.378, 6.715], [3.184, 6.211, 12.849], [10.419, 2.642, 11.057], [1.035, 5.746, 10.039], [4.791, 5.529, 7.932], [4.33, 1.911, 12.11], [4.195, 8.931, 11.91], [1.972, 9.331, 7.948], [1.638, 6.504, 6.993], [7.984, 3.685, 10.991], [1.032, 1.527, 13.2], [6.69, 6.184, 13.328], [9.27, 1.555, 6.665], [6.573, 7.714, 5.922], [1.576, 7.059, 10.879], [0.367, 1.914, 6.388], [4.869, 4.063, 5.737], [5.909, 2.302, 11.99], [4.868, 2.918, 8.071], [9.285, 6.987, 6.383], [3.149, 9.836, 8.94], [6.221, 4.732, 12.794], [9.59, 3.572, 8.709], [6.321, 9.27, 5.45], [4.714, 9.712, 13.259], [9.541, 9.507, 8.291], [1.509, 0.546, 10.788], [3.066, 2.214, 6.15], [2.336, 4.833, 10.543], [0.346, 6.641, 5.992], [1.36, 8.933, 19.376], [8.328, 4.251, 22.349], [7.764, 5.42, 20.581], [3.11, 0.731, 25.118], [9.846, 3.058, 22.738], [8.36, 9.823, 24.64], [4.934, 9.594, 22.505], [6.609, 7.418, 26.653], [10.062, 1.823, 21.303], [3.88, 4.968, 18.231], [9.445, 4.923, 15.299], [4.63, 9.141, 19.097], [10.11, 5.979, 25.13], [3.106, 4.605, 26.603], [8.364, 3.314, 26.226], [8.719, 7.285, 16.24], [4.862, 8.566, 26.224], [6.583, 0.366, 23.019], [1.362, 7.095, 24.837], [4.859, 1.849, 24.833], [4.861, 7.097, 24.835], [3.108, 9.855, 26.586], [6.662, 5.786, 22.982], [8.246, 9.746, 22.618], [1.334, 2.403, 20.43], [6.863, 5.828, 17.908], [10.051, 8.98, 18.682], [10.108, 0.453, 22.969], [10.109, 7.417, 26.652], [3.11, 5.978, 25.13], [3.337, 5.676, 23.034], [3.053, 1.196, 20.85], [3.032, 0.414, 22.802], [9.715, 5.917, 22.496], [6.609, 5.981, 25.127], [4.911, 4.181, 22.544], [10.114, 2.164, 26.646], [9.289, 4.474, 17.828], [8.36, 8.569, 26.225], [8.581, 7.994, 21.01], [8.365, 4.573, 24.647], [1.364, 1.849, 24.828], [1.356, 9.82, 24.639], [6.635, 3.254, 22.456], [6.612, 9.861, 26.596], [2.025, 5.284, 20.512], [4.866, 9.822, 24.64], [10.115, 4.607, 26.604], [1.318, 9.442, 22.655], [3.11, 2.161, 26.653], [7.131, 9.482, 16.122], [3.803, 2.855, 21.604], [4.856, 4.571, 24.647], [4.86, 3.314, 26.228], [4.918, 8.052, 20.857], [6.611, 4.608, 26.598], [3.207, 6.63, 21.355], [6.568, 6.859, 21.325], [7.718, 4.262, 18.965], [2.873, 10.22, 19.166], [8.359, 7.098, 24.836], [10.112, 0.73, 25.12], [6.61, 2.167, 26.649], [1.36, 8.564, 26.224], [6.61, 0.732, 25.121], [3.113, 7.415, 26.656], [10.11, 9.859, 26.595], [8.362, 1.848, 24.833], [1.742, 8.734, 17.126], [4.832, 0.082, 20.738], [1.363, 3.313, 26.226], [1.36, 4.569, 24.645], [6.468, 1.672, 16.155], [1.092, 9.872, 15.887], [2.156, 3.87, 19.239], [8.371, 0.814, 14.372], [1.959, 0.911, 15.906], [8.746, 3.095, 20.395], [0.669, 6.764, 14.568], [6.266, 7.272, 12.181], [6.202, 3.05, 18.337], [2.982, 7.61, 19.263], [6.596, 7.333, 16.773], [9.582, 0.275, 11.781], [8.218, 0.676, 17.985], [1.124, 10.389, 20.888], [9.391, 6.729, 14.687], [6.643, 8.43, 22.636], [3.977, 2.597, 16.12], [2.388, 2.372, 14.384], [7.866, 0.593, 16.158], [8.344, 9.634, 19.25], [10.254, 3.672, 16.454], [2.675, 7.424, 14.27], [1.004, 3.214, 17.728], [10.012, 8.444, 23.015], [4.068, 0.722, 13.255], [9.119, 8.404, 13.833], [4.949, 5.548, 20.989], [6.688, 8.608, 18.802], [8.589, 0.278, 20.873], [4.123, 8.827, 14.469], [3.125, 6.428, 17.628], [1.2, 3.693, 15.201], [4.884, 2.06, 17.556], [0.845, 7.72, 21.061], [3.639, 2.325, 18.912], [3.19, 6.298, 15.808], [1.417, 9.165, 14.294], [8.278, 9.96, 13.001], [4.629, 7.775, 17.44], [1.462, 5.922, 17.894], [9.329, 2.229, 16.193], [6.299, 6.613, 14.844]]}, "structure_after_r2SCAN": {"cell_angstrom": [10.5, 10.5, 32.0], "elements": "O O Si O O O O O O Si Si O Si Si Si O O O Si O O O Si O O O Si Si O O Si O O O Si O Si O O Si O O O O O Si O Si O Si Si O O Si Si Si O O O O O Si O O O O Si Si O O O O Hf Hf O Hf O O Hf O Hf O O Hf Hf O Hf O Hf O O O O O O Hf O O O O O Hf O Hf O O Hf Hf O O Hf O O O O O O O O O Hf O O O O Hf O O Hf Hf Hf O O Hf O Hf Hf O O O O O Hf O O W Zr O O O O O O O Zr O O O W O O Zr W Zr W Zr O O O O O O O O W O W O O O O Zr O O O O", "tags": "100001000111110101000100000111101001000111011101100111001001000100101010111212121111222121222211111122111121212122212122121122121111222222221122111111111111111111111111111111111111111111", "positions_angstrom": [[5.493, 4.244, 10.34], [2.27, 1.735, 8.534], [4.449, 5.534, 6.337], [8.019, 7.15, 5.344], [8.524, 3.012, 6.569], [10.194, 5.232, 10.582], [5.318, 6.712, 5.596], [0.569, 9.319, 8.784], [6.514, 10.289, 7.834], [2.824, 0.76, 9.717], [3.086, 6.055, 11.194], [5.869, 8.722, 9.924], [0.534, 1.304, 11.722], [9.917, 7.369, 21.552], [6.81, 8.898, 8.652], [6.441, 9.805, 12.899], [5.598, 1.404, 5.972], [8.331, 9.041, 9.282], [6.651, 0.181, 6.236], [6.735, 7.722, 7.542], [9.37, 0.597, 7.988], [3.047, 8.489, 22.26], [8.494, 4.187, 7.681], [1.124, 5.967, 8.46], [9.398, 8.479, 7.035], [2.342, 7.92, 7.313], [1.857, 1.486, 6.947], [9.571, 3.743, 10.343], [4.135, 1.312, 10.482], [8.513, 6.072, 13.192], [6.552, 3.734, 11.488], [7.057, 4.287, 8.382], [3.615, 3.027, 12.605], [2.818, 5.676, 6.243], [5.484, 4.293, 8.726], [10.118, 10.188, 15.842], [4.62, 2.615, 6.469], [8.17, 0.663, 5.8], [8.886, 5.684, 7.265], [5.269, 7.811, 11.097], [4.353, 6.68, 10.421], [5.231, 0.295, 17.549], [1.88, 10.378, 6.715], [3.381, 6.057, 12.76], [10.558, 2.69, 11.015], [1.117, 5.728, 10.034], [4.791, 5.529, 7.932], [4.5, 1.849, 11.968], [4.259, 8.694, 12.049], [1.972, 9.331, 7.948], [1.638, 6.504, 6.993], [8.079, 3.684, 10.965], [1.129, 1.615, 13.196], [6.878, 6.161, 13.212], [9.27, 1.555, 6.665], [6.573, 7.714, 5.922], [1.725, 6.991, 10.895], [0.367, 1.914, 6.388], [4.869, 4.063, 5.737], [6.08, 2.239, 11.905], [4.868, 2.918, 8.071], [9.285, 6.987, 6.383], [3.149, 9.836, 8.94], [6.378, 4.687, 12.777], [9.59, 3.572, 8.709], [6.321, 9.27, 5.45], [4.888, 9.686, 13.239], [9.541, 9.507, 8.291], [1.697, 0.606, 10.842], [3.066, 2.214, 6.15], [2.417, 4.766, 10.437], [0.346, 6.641, 5.992], [1.402, 8.952, 19.072], [8.3, 4.287, 22.072], [7.776, 5.474, 20.312], [3.093, 0.78, 24.827], [9.802, 3.081, 22.473], [8.343, 9.872, 24.348], [4.968, 9.654, 22.238], [6.592, 7.467, 26.362], [10.041, 1.865, 21.028], [3.735, 5.027, 17.939], [9.775, 5.004, 15.122], [4.694, 9.195, 18.834], [10.092, 6.028, 24.838], [3.089, 4.653, 26.312], [8.346, 3.363, 25.935], [8.877, 7.338, 16.033], [4.844, 8.614, 25.932], [6.599, 0.409, 22.725], [1.344, 7.144, 24.546], [4.841, 1.898, 24.542], [4.843, 7.146, 24.544], [3.091, 9.904, 26.295], [6.602, 5.829, 22.67], [8.259, 9.774, 22.332], [1.322, 2.379, 20.208], [6.952, 5.894, 17.646], [10.105, 8.946, 18.383], [10.123, 0.482, 22.671], [10.091, 7.466, 26.361], [3.093, 6.027, 24.838], [3.328, 5.722, 22.73], [3.053, 1.15, 20.542], [3.043, 0.518, 22.498], [9.702, 5.955, 22.247], [6.592, 6.03, 24.835], [4.888, 4.276, 22.216], [10.097, 2.213, 26.355], [9.404, 4.508, 17.612], [8.343, 8.617, 25.933], [8.622, 8.026, 20.737], [8.348, 4.622, 24.355], [1.347, 1.897, 24.536], [1.338, 9.869, 24.348], [6.573, 3.308, 22.141], [6.595, 9.909, 26.304], [1.997, 5.454, 20.229], [4.848, 9.87, 24.349], [10.098, 4.656, 26.313], [1.288, 9.488, 22.375], [3.093, 2.21, 26.362], [7.426, 9.581, 16.09], [3.709, 3.076, 21.012], [4.838, 4.62, 24.356], [4.842, 3.363, 25.937], [4.91, 8.139, 20.63], [6.593, 4.656, 26.306], [3.209, 6.767, 21.105], [6.577, 6.928, 21.011], [7.8, 4.323, 18.7], [2.937, 10.267, 18.911], [8.341, 7.146, 24.544], [10.095, 0.778, 24.828], [6.593, 2.216, 26.358], [1.343, 8.613, 25.933], [6.593, 0.781, 24.83], [3.095, 7.464, 26.364], [10.092, 9.907, 26.303], [8.344, 1.897, 24.542], [1.953, 8.912, 16.847], [4.877, 0.165, 20.484], [1.346, 3.362, 25.934], [1.343, 4.618, 24.353], [6.765, 1.753, 16.017], [1.335, 9.989, 15.557], [2.444, 3.863, 19.329], [8.535, 0.864, 14.175], [2.164, 1.038, 15.755], [8.73, 3.139, 20.141], [0.905, 6.982, 14.412], [6.448, 7.168, 11.994], [6.271, 3.108, 18.151], [3.042, 7.683, 19.01], [6.688, 7.422, 16.566], [9.755, 0.318, 11.65], [8.572, 0.82, 17.821], [1.154, 10.39, 20.577], [9.621, 6.787, 14.535], [6.668, 8.47, 22.347], [4.254, 2.608, 15.798], [2.612, 2.492, 14.262], [8.177, 0.697, 16.003], [8.425, 9.663, 18.951], [10.559, 3.785, 16.351], [2.914, 7.541, 13.966], [1.275, 3.478, 17.669], [10.014, 8.47, 22.76], [4.23, 0.675, 13.104], [9.284, 8.439, 13.614], [4.928, 5.634, 20.668], [6.752, 8.604, 18.662], [8.613, 0.292, 20.584], [4.351, 8.927, 14.544], [3.119, 6.558, 17.321], [1.522, 3.849, 15.098], [5.046, 2.061, 17.305], [0.871, 7.774, 20.819], [3.736, 2.242, 18.549], [3.38, 6.426, 15.521], [1.73, 9.323, 13.95], [8.434, 9.982, 12.825], [4.733, 7.826, 17.235], [1.389, 6.385, 17.393], [9.713, 2.292, 16.012], [6.417, 6.681, 14.665]]}, "run_times": ["melt and quench of 2 cells with the learned potential PET-MAD, 64 runs (186 atoms): 4,592 to 6,851 s each on 4 vCPUs (AMD EPYC).", "r²SCAN relaxation, 128 runs (186 atoms): 148 to 1,033 s each on 16 vCPUs (AMD EPYC, Intel Xeon).", "HSE06 single point, 4 runs (186 atoms): 611 to 1,264 s each on 16 vCPUs (AMD EPYC, Intel Xeon)."]}